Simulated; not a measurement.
{"formula": "CaYAuSn", "space_group": "F-43m", "property": "optical response and colour of a metal", "method": {"name": "r²SCAN", "program": "dft", "known_error": "In our tests on 21 metals, its reflectance near 633 nm missed the measured one by 4 percentage points in the median, but by 19 to 28 in copper, TiN and AuAl₂, and in an earlier test by 38 in VN."}, "notes": ["The spectrum is that of independent particles, without local fields or spin–orbit coupling. The free electrons' damping isn't calculated, but taken as 0.1 eV. The transitions between bands are smeared by 0.1 eV, and their lifetimes, which would smooth peaks and dips, are left out.", "A reflectance is a flat surface's at normal incidence, and the colour is that of its mirror reflection in daylight. They and ε are means over polarisations. The film is free-standing and has that mean ε, and the sunlight is AM1.5G. The sphere is far smaller than the wavelength, and a value for a range is a mean over photon energy. The dip is the lowest clear local minimum from 390 to 750 nm, and its place is only rough.", "r²SCAN puts the filled d bands of Au too high, so any transitions from them begin too low, in a true metal by some tenths of an eV.", "The lowest plasmon is taken as the first energy at which ε₁ rises through zero with an ε₂ under 2, or under 5 if that zero is sharp. The strongest peak of energy loss can lie far higher. Over 8 eV ε₁ often grazes zero, so the plasmon can be many eV wide, and another zero could have counted. Its energy hasn't been tested against measurement."], "structure": {"cell": {"a": 7.405}, "sites": [["Ca", "4a", 0, 0, 0], ["Y", "4b", 0.5, 0.5, 0.5], ["Au", "4c", 0.25, 0.25, 0.25], ["Sn", "4d", 0.75, 0.75, 0.75]], "relaxed_in": "r²SCAN", "starting_structure": "a calculated one from the Alexandria database"}, "values": {"unscreened_plasma_energy_of_free_electrons_eV": 3.35, "lowest_plasmon_eV": 11.72, "interband_onset_eV": null, "reflectance_percent": {"450 nm": 52, "550 nm": 51, "633 nm": 50, "650 nm": 48}, "permittivity_at_633_nm": {"ε1": 2.4, "ε2": 18}, "dip_in_reflectance": {"wavelength_nm": 700, "reflectance_percent": 43}, "interband_ε2": {"0.5 eV": 59, "0.75 eV": 22, "1 eV": 33, "1.25 eV": 32, "1.5 eV": 16, "2 eV": 18, "3 eV": 12, "5 eV": 5.0}, "colour_CIELAB": {"L*": 77, "a*": -2, "b*": -2, "C*": 2}, "sunlight_absorbed_by_an_opaque_piece_percent": 43, "daylight_through_a_10_nm_film_percent": 26, "absorption_of_a_small_sphere_in_water_um2_per_um3": {"400 to 700 nm": 17, "700 to 1350 nm": 7.1}, "mean_interband_ε2_from_800_to_2500_nm": 29}, "ground_state": {"method": "r²SCAN", "program": "dft", "energy_above_hull_meV_per_atom": 69, "magnetic_order": "none"}, "notes_on_the_results": {"notes": ["The mean ε₁ first rises through zero at 0.85 eV, but with an ε₂ of 24 that is too damped to count as a plasmon. The lowest zero that is sharp, or has little loss, is the plasmon at 11.72 eV.", "Up to 8 eV, the mean ε₂ of the transitions between bands has local peaks of 37 at 1.1 eV, 18 at 2.3 eV and 9.6 at 5.6 eV. It is already over 1 at 0.3 eV, the lowest energy that is looked at, so no onset is given. A clear window, in which it stays under 1 just above the plasmon, is looked for only where the plasmon lies under 5 eV.", "Between 0.5 and 5 eV, a small sphere of it in water absorbs with its most prominent peak at 3.92 eV, where its cross-section for each volume is 87 μm² per μm³ and ε is −2.5 + 4.6i. The sphere's plasmon needs ε₁ near −3.5 and a small ε₂."]}, "run_times": {"this_property": ["r²SCAN single point with independent-particle optics (4 atoms, 9×9×9 k-mesh, 67 bands, k·p interpolation between the k-points): 30 s on 4 vCPUs (AMD EPYC)."]}}